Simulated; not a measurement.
{"formula": "BiNi4O8", "space_group": "R-3", "property": "plasma frequency and Fermi velocity", "method": {"name": "r²SCAN+U (U = 2.4 eV on Ni)", "program": "The DFT code and BoltzTraP2 26.3.1", "known_error": "In our tests on 28 metals, its plasma frequencies missed the measured ones by 13% in the median and were mostly too high, most of all in the magnets Fe and FeSn, at 1.7 and 2.6 times the measured."}, "notes": ["BoltzTraP2 interpolated the bands from 15962 irreducible k-points. The sums over the Fermi surface are at 300 K, without spin–orbit coupling, averaged over magnetic domains. The plasma frequency is Drude's, unscreened. All electrons are taken to have one mean free path λ, which isn't calculated. Correlations that make electrons heavier are left out.", "These figures depend on the U, and this method can leave a real Mott insulator metallic.", "These are the figures of the magnetic order that is given, and can change much with that order.", "The remaining notes are on the crystal's structure and ground state.", "r²SCAN+U can choose the wrong magnetic order, or give one to a crystal that really has none."], "caution": "Some of these results are doubtful; see the notes after them.", "structure": {"cell": {"a": 5.768, "c": 15.442}, "sites": [["Bi", "3a", 0, 0, 0], ["Ni", "3b", 0, 0, 0.5], ["Ni", "9d", 0.5, 0, 0.5], ["O", "6c", 0, 0, 0.2229], ["O", "18f", 0.0121, 0.4834, 0.7601]], "relaxed_in": "r²SCAN+U (U = 2.4 eV on Ni)", "starting_structure": "a calculated one from the Alexandria database"}, "values": {"plasma_frequency_eV": 0.65, "rms_fermi_velocity_1e5_m_per_s": 1.72, "resistivity_times_mean_free_path_1e-16_ohm_m2": 283, "lowest_plasma_frequency_eV": 0.64, "highest_plasma_frequency_eV": 0.65, "resistivity_times_mean_free_path_along_best_axis_1e-16_ohm_m2": 276, "resistivity_times_mean_free_path_along_worst_axis_1e-16_ohm_m2": 298}, "ground_state": {"method": "r²SCAN+U", "program": "dft", "energy_above_hull_meV_per_atom": 133, "magnetic_order": "antiferromagnetic"}, "notes_on_the_results": {"notes": ["The plasma frequency is 0.65 eV in the ab plane and 0.64 along c, with a root mean square of 0.65. On their own k-mesh, these sums have 0.062 states per eV and atom at the Fermi level.", "The resistivity times λ is 276 × 10⁻¹⁶ Ω m² in the ab plane and 298 along c, with a harmonic mean of 283.", "In this method it has few carriers, whose number rests on a slight overlap of the bands, so these figures are only rough.", "The remaining notes are on the crystal's structure and ground state.", "The crystal comes out as a metal with its U, which suits insulators: a U favours moments, and an order of charges or orbitals that would open a gap can be missed."]}, "run_times": {"this_property": ["r²SCAN+U single point with band energies, 80 runs (26 atoms, 392 k-points, spin-polarised): from 3.3 min (bands at 132 k-points) to 9.2 min (bands at 380 k-points) on 16 vCPUs (AMD EPYC), summing to 6.9 h.", "BoltzTraP2, band interpolation and Boltzmann transport, 4 runs (26 atoms, 8 bands): from 3 s (132 irreducible k-points) to 33 s (2,718 irreducible k-points) on 4 vCPUs, summing to 44 s.", "BoltzTraP2, band interpolation and Boltzmann transport, 2 runs (26 atoms, 8 bands): 2.1 min (7,394 irreducible k-points) and 13 min (15,962 irreducible k-points) on 32 vCPUs (AMD EPYC).", "Together these used 118 vCPU-hours."]}}